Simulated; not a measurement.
{"formula": "NiCrF6", "space_group": "R-3", "property": "lattice thermal conductivity", "of": {"temperature_K": 300}, "method": {"name": "the phonons' Boltzmann equation with three-phonon, four-phonon and isotope scattering but none by spins, and wave-like tunnelling between branches, on forces from r²SCAN+U", "program": "The DFT code, phono3py 4.13 and FourPhonon 1.3, with our own scripts for the force constants", "known_error": "In our test of r²SCAN near 300 K on 44 crystals that are bonded in three dimensions, it lay typically 13% above single crystals' measured values and 50% above polycrystals', and one in ten was off by a factor of 2. None of those was a metal or a magnet, or held hydrogen."}, "notes": ["The crystal is taken as perfectly ordered, and any mixing of its elements on one kind of site, as in a solid solution, would usually lower the conductivity, and greatly if their masses differ widely.", "The conductivity is a mean over directions, for the perfect lattice as it is at 0 K, whether or not that survives to this temperature.", "The force constants were fitted to the forces in 170 randomly displaced supercells, with Born charges found by perturbation theory with PBEsol+U, on the crystal as relaxed in that, with a U of 2.8 eV on Cr and 6.2 eV on Ni.", "The forces are those of the ferrimagnetic state that was calculated, at 0 K. Heat that the spins carry is left out, and so is their scattering of phonons. That scattering would lower the lattice's part, above all where the spins are disordered. In our test at 300 K, MnF₂, MnO and MnTe, and NiO and Fe₂O₃ with a U, came out at 0.7 to 1.4 times their measured conductivities, but Cr₂O₃ at 3.4 times.", "The strongest bonds set the cubic forces' share, which says little of a loosely held atom.", "The carriers' medians are weighted by the heat that each mode carries, and that of the free path needn't be the product of the other two. These medians follow whichever modes still carry the heat, so more scattering can raise them.", "Branches are counted from the lowest at each wavevector.", "The phonons' mesh has 1,089 wavevectors, and a listed mode's share of the heat is that of all its equivalent wavevectors together. The modes nearest Γ also stand for the longer waves that the mesh misses, so their shares, and those of the lowest frequencies, depend on the mesh.", "Tunnelling between branches is in the conductivity, and is left out of the shares of the heat and of the medians.", "The heat capacity and the diffusivity too are the vibrations' alone.", "Wavevectors q are in the reciprocal axes of the conventional cell.", "The remaining notes are on the crystal's structure and ground state.", "In our tests on five chlorides and bromides, the gap in r²SCAN with a U was up to 1.5 eV too narrow. We have tested no fluoride, whose gap may be several eV too narrow.", "r²SCAN+U can choose the wrong magnetic order, or give one to a crystal that really has none."], "structure": {"cell": {"a": 4.943, "c": 13.256}, "sites": [["Ni", "3a", 0, 0, 0], ["Cr", "3b", 0, 0, 0.5], ["F", "18f", 0.0176, 0.3814, 0.2466]], "relaxed_in": "r²SCAN+U (U = 2.4 eV on Ni and 1 eV on Cr)", "starting_structure": "a calculated one from the Materials Project"}, "values": {"conductivity_W_per_m_K": 7.7, "conductivity_by_axis_W_per_m_K": {"a": 6.9, "b": 6.9, "c": 9.4}, "isotopically_pure_conductivity_W_per_m_K": 7.7, "conductivity_in_100_nm_grains_W_per_m_K": 5.7, "conductivity_by_axis_within_one_100_nm_grain_W_per_m_K": {"a": 5.1, "b": 5.1, "c": 6.9}, "frequency_below_which_heat_is_carried_in_100_nm_grains_cm-1": {"50%": 81, "90%": 209}, "percent_of_heat_by_the_lowest_three_branches_in_100_nm_grains": 81, "lattice_thermal_diffusivity_mm2_per_s": 2.7, "isochoric_heat_capacity_MJ_per_m3_K": 2.87, "heat_carriers": {"median_free_path_nm": 24, "median_speed_km_per_s": 3.2, "median_lifetime_ps": 7.3, "percent_of_heat_capacity_that_carries_half_the_heat": 1.9}, "frequency_below_which_heat_is_carried_cm-1": {"50%": 71, "90%": 174}, "percent_of_heat_by_frequency_cm-1": {"0 to 50": 29, "50 to 100": 46, "100 to 150": 12, "150 to 200": 5, "200 to 250": 2, "250 to 300": 1, "over 300": 5}, "percent_of_heat_by_branch": {"1": 40, "2": 30, "3": 16, "4": 1, "5": 2, "6": 2, "7 to 24": 9}, "modes_that_carry_the_most_heat": [{"branch": 1, "at": "q = (1/11, 0, 0)", "equivalent_wavevectors": 6, "frequency_cm-1": 21, "speed_km_per_s": 4.1, "lifetime_ps": 55, "percent_of_heat": 4.8}, {"branch": 2, "at": "q = (1/11, 0, 0)", "equivalent_wavevectors": 6, "frequency_cm-1": 24, "speed_km_per_s": 4.3, "lifetime_ps": 36, "percent_of_heat": 3.5}, {"branch": 3, "at": "q = (1/11, 0, 0)", "equivalent_wavevectors": 6, "frequency_cm-1": 34, "speed_km_per_s": 5.5, "lifetime_ps": 16, "percent_of_heat": 2.5}, {"branch": 2, "at": "q = (0, 1/11, 1/3)", "equivalent_wavevectors": 6, "frequency_cm-1": 33, "speed_km_per_s": 3.8, "lifetime_ps": 26, "percent_of_heat": 2.1}, {"branch": 1, "at": "q = (1/11, 0, 1/3)", "equivalent_wavevectors": 6, "frequency_cm-1": 27, "speed_km_per_s": 2.5, "lifetime_ps": 52, "percent_of_heat": 1.8}, {"branch": 3, "at": "q = (0, 0, 1/3)", "equivalent_wavevectors": 2, "frequency_cm-1": 44, "speed_km_per_s": 5.1, "lifetime_ps": 27, "percent_of_heat": 1.7}, {"branch": 1, "at": "q = (0, 1/11, 1/3)", "equivalent_wavevectors": 6, "frequency_cm-1": 28, "speed_km_per_s": 2.9, "lifetime_ps": 35, "percent_of_heat": 1.6}, {"branch": 3, "at": "q = (1/11, 0, 1/3)", "equivalent_wavevectors": 6, "frequency_cm-1": 55, "speed_km_per_s": 4.9, "lifetime_ps": 9.9, "percent_of_heat": 1.3}], "heat_capacity_weighted_anharmonic_linewidth_percent_of_frequency": 2.3, "cubic_forces_at_classical_thermal_displacements_percent_of_harmonic": 18, "four_phonon_percent_of_heat_carrying_phonons_scattering": 10, "tunnelling_percent_of_conductivity": 4}, "ground_state": {"method": "r²SCAN+U", "program": "dft", "energy_above_hull_meV_per_atom": 0, "magnetic_order": "ferrimagnetic"}, "notes_on_the_results": {"notes": ["The conductivity would be 11% higher without four-phonon scattering, and unchanged in the relaxation-time approximation.", "Our own correction for the longest sound waves, which phono3py's mesh samples poorly, gives 9% of the conductivity.", "The grains' walls are taken to scatter every phonon. The conductivity in grains includes 0.34 W/(m K) of tunnelling, which was calculated again with the walls' scattering added to the modes' widths. The values by axis within one grain include tunnelling.", "Tunnelling isn't calculated again for the mean values without four-phonon scattering and with one isotope of each element, but is held at 0.34 W/(m K).", "By the fitted force constants, the lowest optical mode at Γ is 137 cm⁻¹, with 100% of its kinetic energy on F; and the lowest mode of the waves that double the cell, at q = (0, 1/2, 1), is 82 cm⁻¹, with 42% of its kinetic energy on F, 33% on Ni and 25% on Cr. A mode can be low because its atoms are heavy, so these shares needn't show which atom is held most loosely.", "A separate calculation of its harmonic spectrum, by frozen waves, found no imaginary mode at its own wavevectors."]}, "run_times": {"this_property": ["Drawing of randomly displaced supercells: 2 s on 4 vCPUs (AMD EPYC).", "r²SCAN+U single point, 174 runs (spin-polarised): from 12 s (24 atoms, 24 k-points) to 2.0 min (40 atoms, 16 k-points) on 16 vCPUs (AMD EPYC), summing to 83 min.", "PBEsol+U single point, 5 runs (8 atoms, spin-polarised): from 6 s (100 k-points) to 11 s (432 k-points) on 4 vCPUs (AMD EPYC), summing to 36 s.", "PBEsol+U search for the lowest filling of the orbitals, 2 runs (8 atoms, 3×3×3 k-mesh, spin-polarised, light settings): 3 to 15 s each on 4 vCPUs (AMD EPYC).", "PBEsol+U relaxation (8 atoms, 100 k-points, spin-polarised, 6 steps): 11 s on 4 vCPUs (AMD EPYC).", "PBEsol+U single point with band energies, 2 runs (8 atoms, 432 k-points, spin-polarised): 14 s (bands at 50 k-points) and 20 s (bands at 146 k-points) on 4 vCPUs (AMD EPYC).", "PBEsol+U DFPT permittivity and Born charges with their ground state (8 atoms, 320 k-points, further k-points of its own for the field's response, spin-polarised): 23 s on 16 vCPUs (AMD EPYC).", "phono3py and FourPhonon, phonon Boltzmann transport with three-phonon scattering and randomly sampled four-phonon processes, after a fit of force constants to given forces (8 atoms, 1,089 three-phonon q-points): 4.7 min on 16 vCPUs (AMD EPYC).", "Together these used 24 vCPU-hours."]}}